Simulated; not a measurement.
{"formula": "Tl6In3Br14", "space_group": "P3", "property": "magnetic ground state among collinear orders", "method": {"name": "r²SCAN+rVV10", "program": "dft", "known_error": "On insulators without a U in our tests, it told rightly whether a magnet has a net moment or is an antiferromagnet in 124 of 135, missed measured ordered moments by 0.4 μB on average, and gave an order to 9 of 22 that really have none. Its competing phases and elements may have used any of our builds. Put on one zero, their energies agreed within 0.13 meV per atom in nine of ten, but about one magnetic run in fifty ended in another state."}, "notes": ["The moments are spins alone, and a site's is that within a sphere whose radius is about 0.4 of its atom's shortest bond.", "A label such as In3 counts that element's sites, in the structure's order.", "The values with spin–orbit coupling rest on a further run, with no atom moved and the spins started along c. All the others leave it out."], "caution": "Some of these results are doubtful; see the notes after them.", "values": {"magnetic_order": "antiferromagnetic", "kind_of_order_is_decided_in_this_method": true, "net_moment_μB_per_formula_unit": 0.0, "site_moments_μB": {"In3": [0.32, -0.32], "Br5": [0.06, -0.06], "Br6": [0.07, -0.07]}, "with_spin_orbit": {"sizes_of_spin_moments_μB": {"In": {"from": 0.0, "to": 0.32}}}, "without_it_on_the_same_k_points": {"sizes_of_spin_moments_μB": {"In": {"from": 0.0, "to": 0.32}}}, "list_of_orders": [{"order": "the ground state's order (spins opposed in all of the In3–In3 pairs at 6.47 Å and 2/3 at 11.80 Å)", "energy_meV_per_magnetic_atom": -3.0}, {"order": "spins opposed in all of the In3–In3 pairs at 6.47 Å and none at 11.80 Å", "energy_meV_per_magnetic_atom": -2.5}, {"order": "spins opposed in none of the In3–In3 pairs at 6.47 Å and 2/3 at 11.80 Å", "energy_meV_per_magnetic_atom": -0.5}, {"order": "parallel spins", "energy_meV_per_magnetic_atom": 0}]}, "structure": {"cell": {"a": 11.803, "c": 6.473}, "sites": [["Tl", "3d", 0.0154, 0.4617, 0], ["Tl", "3d", 0.3174, 0.2007, 0.5255], ["In", "1a", 0, 0, 0.0985], ["In", "1b", "1/3", "2/3", 0.5834], ["In", "1c", "2/3", "1/3", 0.2557], ["Br", "1a", 0, 0, 0.7088], ["Br", "1b", "1/3", "2/3", 0.195], ["Br", "3d", 0.0918, 0.232, 0.2252], ["Br", "3d", 0.1908, 0.7552, 0.7149], ["Br", "3d", 0.4263, 0.2454, 0.017], ["Br", "3d", 0.5165, 0.0921, 0.4936]], "relaxed_in": "r²SCAN+rVV10", "starting_structure": "a calculated one from the Alexandria database"}, "ground_state": {"method": "r²SCAN+rVV10", "program": "dft", "energy_above_hull_meV_per_atom": 45}, "notes_on_the_results": {"notes": ["By their coarse meshes of k-points, the list's energies can be several meV off.", "Spins are opposed in all of the In3–In3 pairs at 6.47 Å. The spins form alternating (011) layers, 5.5 Å apart. With its spins parallel, the net moment is 1.00 μB per formula unit, which counts the spin outside the spheres too.", "This is the lowest state found from five collinear starts. The list's distances and energies, per magnetic atom, are from rougher runs with fewer k-points, on the structure relaxed from parallel spins. With the full k-points, and relaxed only where that promised a gain, this state lies 3.0 meV per magnetic atom below parallel spins. Relaxing this order promised next to no gain, so its structure is the one to which the parallel start relaxed. The list leaves out the state without moments, which lies at +91. The atoms that count as magnetic here are 1/3 of the In.", "The ground state's band edges weren't searched for again with spin–orbit coupling, so its gap with that may be too wide.", "In r²SCAN+rVV10, a gap as narrow as this crystal's is often half the real one, or less."]}}